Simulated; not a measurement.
{"formula": "CaScPt2Zn", "space_group": "I-4m2", "property": "Bader charges", "method": {"name": "r²SCAN, with Bader's analysis of the density", "program": "our DFT code", "known_error": "In our tests on over 100 crystals, our DFT code's and VASP's mean charges of an element differed by 0.01 e in the median, and by about 0.3 e at most, in perchlorates, where our DFT code's match a calculation with all the electrons."}, "notes": ["A Bader charge is not an oxidation state: in a salt it's usually smaller, and in an alloy it also counts how the atoms share the space.", "Our own script averages the atoms' charges, and gives any maximum of the density on a bond between two like atoms of a non-metal or metalloid to those atoms.", "Electrons between the atoms, as in an electride, count as an atom's unless the density has a maximum there.", "The values leave out spin–orbit coupling."], "values": {"mean_charges_e": {"Ca": 1.44, "Sc": 1.59, "Pt": -1.57, "Zn": 0.1}, "mean_basin_volumes_Å3": {"Ca": 14.0, "Sc": 11.1, "Pt": 29.7, "Zn": 16.3}}, "structure": {"cell": {"a": 4.099, "c": 11.986}, "sites": [["Ca", "2a", 0, 0, 0], ["Sc", "2c", 0, 0.5, 0.25], ["Pt", "4e", 0, 0, 0.3901], ["Zn", "2d", 0, 0.5, 0.75]], "relaxed_in": "r²SCAN", "starting_structure": "a calculated one from the Alexandria database"}, "ground_state": {"method": "r²SCAN", "program": "our DFT code", "energy_above_hull_meV_per_atom": 68, "magnetic_order": "none"}, "run_times": {"this_property": ["Our DFT code, r²SCAN single point with Bader charges (5 atoms, 864 k-points): 20 s on 4 vCPUs (Intel Xeon)."]}}